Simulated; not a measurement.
{"formula": "Ba4Sn3O10", "space_group": "I4/mmm", "property": "electric field gradients and quadrupole couplings", "method": {"name": "r²SCAN", "program": "dft", "known_error": "In our tests on 74 crystals, 83 quadrupole couplings of various elements lay typically 10% from the measured ones, and within 25% four times in five, though small ones can be far off."}, "notes": ["The gradients are for atoms at rest. Vzz is the tensor's principal value of largest size. A coupling is the size of eQVzz/h, for the isotope's tabulated quadrupole moment Q (Stone, IAEA, INDC(NDS)-0833, 2021). A site's number counts its element's sites in the structure's order.", "Spin–orbit coupling is left out, which can move the gradients at and beside Sn. In our tests it moved some heavy elements' by next to nothing, and Bi's in Bi₂Se₃ by over half.", "The remaining notes are on the crystal's structure and ground state.", "The gap of an oxide of Zn, Cd, In or tetravalent Sn in r²SCAN is often half the real one."], "values": {"sites": {"Ba1": {"Vzz_1e21_V_per_m2": -5.21, "asymmetry": 0.0, "isotope": "137Ba", "quadrupole_coupling_size_MHz": 29.7, "highest_NQR_line_MHz": 14.9}, "Ba2": {"Vzz_1e21_V_per_m2": 0.67, "asymmetry": 0.0, "isotope": "137Ba", "quadrupole_coupling_size_MHz": 3.81, "highest_NQR_line_MHz": 1.9}, "Sn1": {"Vzz_1e21_V_per_m2": -1.01, "asymmetry": 0.0}, "Sn2": {"Vzz_1e21_V_per_m2": -4.7, "asymmetry": 0.0}, "O1": {"Vzz_1e21_V_per_m2": 10.5, "asymmetry": 0.02, "Vzz_axis": "at right angles to c (towards a neighbouring Sn)", "isotope": "17O", "quadrupole_coupling_size_MHz": 6.51, "highest_NQR_line_MHz": 1.95}, "O2": {"Vzz_1e21_V_per_m2": 10.6, "asymmetry": 0.0, "Vzz_axis": "along c (towards a neighbouring Sn)", "isotope": "17O", "quadrupole_coupling_size_MHz": 6.57, "highest_NQR_line_MHz": 1.97}, "O3": {"Vzz_1e21_V_per_m2": 5.87, "asymmetry": 0.0, "Vzz_axis": "along c (towards a neighbouring Sn)", "isotope": "17O", "quadrupole_coupling_size_MHz": 3.63, "highest_NQR_line_MHz": 1.09}, "O4": {"Vzz_1e21_V_per_m2": 9.75, "asymmetry": 0.05, "Vzz_axis": "at right angles to c (towards a neighbouring Sn)", "isotope": "17O", "quadrupole_coupling_size_MHz": 6.04, "highest_NQR_line_MHz": 1.81}}}, "structure": {"cell": {"a": 4.143, "c": 29.83}, "sites": [["Ba", "4e", 0, 0, 0.2969], ["Ba", "4e", 0, 0, 0.4313], ["Sn", "2a", 0, 0, 0], ["Sn", "4e", 0, 0, 0.1388], ["O", "4c", 0, 0.5, 0], ["O", "4e", 0, 0, 0.0692], ["O", "4e", 0, 0, 0.2078], ["O", "8g", 0, 0.5, 0.1379]], "relaxed_in": "r²SCAN", "starting_structure": "a calculated one from the Alexandria database"}, "ground_state": {"method": "r²SCAN", "program": "dft", "energy_above_hull_meV_per_atom": 0, "magnetic_order": "none"}, "notes_on_the_results": {"notes": ["By Löwdin's projections, O1's p orbital along the axis of Vzz holds 1.52 electrons, and the two across it 1.78 each on average; O2's p orbital along the axis of Vzz holds 1.52 electrons, and the two across it 1.78 each on average; O4's p orbital along the axis of Vzz holds 1.53 electrons, and the two across it 1.77 each on average. These counts move charge from anions to cations, so they compare only between sites with like neighbours, and to about 0.03 electron. They can explain a change of tens of percent in a gradient, but no smaller one."]}, "run_times": {"this_property": ["r²SCAN single point with electric field gradients (17 atoms, 243 k-points): 8 s on 4 vCPUs (AMD EPYC).", "r²SCAN single point (17 atoms, 243 k-points): 23 s on 4 vCPUs (Intel Xeon).", "Together these used 2.1 vCPU-minutes."]}}